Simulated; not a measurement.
{"formula": "Ca2Zn7Ga", "space_group": "P-4m2", "property": "orbital make-up of the electronic states", "method": {"name": "r²SCAN, with Löwdin's projections of the states", "program": "our DFT code", "known_error": "In our tests on 61 crystals, our DFT code and VASP agreed within 0.05 eV on a centre and 1 point on a share nine times in ten, but another choice of orbitals often changes a share by 10 to 60% of itself, and typically moves a centre by 0.1 eV, or by 0.3 for an early metal's d and 0.7 for a metal's p."}, "notes": ["Our DFT code projects the states on free atoms' orbitals, made orthogonal by Löwdin's method, and our own script averages over energy, so counts and shares are approximate.", "A shell's centre is the mean energy of the middle 80% of its filled states, over all its element's atoms, and its marks are the means around their 10% and 90% points. Its count includes its share of the bonds, so a formally empty shell has one too.", "In our tests against measurement (in arXiv:1505.05245 and arXiv:2007.11150), r²SCAN put the d states of Zn and Cd 1.6 to 3.2 eV too high.", "Energies are from the Fermi level, and states are counted down to −17 eV. A shell may have gaps between its marks, so its centre is a mean and needn't be a level. Weight in a distant band can pull a mark far out, and the centre too.", "Densities of states are of both spins, and are converged to about 5%, except beside narrow peaks and in dips. Those at the Fermi level are averaged over about 0.1 eV, so beside a steep edge they take in its tail.", "The empty d shell of Ca is projected on for the shares, and not for the counts.", "The d shell of Ca is wide enough to take in part of the neighbours' states, so its weight at the Fermi level can be too high."], "caution": "Some of these results are doubtful; see the notes after them.", "structure": {"cell": {"a": 4.176, "c": 10.65}, "sites": [["Ca", "2g", 0, 0.5, 0.2497], ["Zn", "1a", 0, 0, 0], ["Zn", "1b", 0.5, 0.5, 0], ["Zn", "1c", 0.5, 0.5, 0.5], ["Zn", "2g", 0, 0.5, 0.6364], ["Zn", "2g", 0, 0.5, 0.8672], ["Ga", "1d", 0, 0, 0.5]], "relaxed_in": "r²SCAN", "starting_structure": "a calculated one from the Alexandria database"}, "values": {"filled_shells": {"Zn 3d": {"electrons_per_atom": 10.0, "centre_eV": -7.48, "lower_mark_eV": -8.0, "upper_mark_eV": -6.9}, "Ga 4s": {"electrons_per_atom": 1.6, "centre_eV": -6.34, "lower_mark_eV": -9.2, "upper_mark_eV": -2.4}, "Ga 4p": {"electrons_per_atom": 3.5, "centre_eV": -2.74, "lower_mark_eV": -6.9, "upper_mark_eV": -0.5}}, "states_at_the_fermi_level_per_eV_per_atom": 0.39, "mean_states_per_eV_per_atom_in_ranges_from_the_fermi_level": {"−1.5 to 0 eV": 0.39, "−0.3 to 0 eV": 0.44, "0 to 0.3 eV": 0.4, "0 to 1.5 eV": 0.33}, "shares_at_the_fermi_level_percent": {"Ca 3d": 30, "Ga 4p": 12, "Zn 3d": 1, "Ga 4s": 1, "the rest": 56}, "states_at_the_fermi_level_per_eV_per_atom_of_its_element": {"Ca 3d": 0.59, "Zn 3d": 0.008, "Ga 4s": 0.042, "Ga 4p": 0.47}}, "ground_state": {"method": "r²SCAN", "program": "our DFT code", "energy_above_hull_meV_per_atom": 33, "magnetic_order": "none"}, "notes_on_the_results": {"notes": ["Within 1.5 eV of the Fermi level the density of states, per eV and atom and averaged over about 0.1 eV, is highest (0.46) at −0.25 eV. Within 1.5 eV of the Fermi level it is lowest (0.26) at the upper end of that range.", "The rest of the states lies in shells that aren't named, such as most elements' outer s, or in no orbital, as between the atoms. At the Fermi level it is so large that the named shells are a poor description. Most metals' empty p shells aren't projected on, so their neighbours' counts and shares take in part of that weight."]}, "run_times": {"this_property": ["Our DFT code, r²SCAN single point with density of states, 2 runs (10 atoms, 324 k-points, 1,792-point k-mesh for the density of states): 23 to 32 s each on 16 vCPUs (AMD EPYC).", "Of these, the runs added for the analysis of the shells (methods run: r²SCAN) used 6.1 vCPU-minutes.", "Of these, the runs added for the analysis of the Fermi level (methods run: r²SCAN) used 8.5 vCPU-minutes.", "A calculation may also rest on runs that weren't added for it."]}}